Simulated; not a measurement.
{"formula": "CrZn8", "space_group": "I4/mmm", "property": "plasma frequency and Fermi velocity", "method": {"name": "r²SCAN", "program": "The DFT code and BoltzTraP2 26.3.1", "known_error": "In our tests on 28 metals, its plasma frequencies missed the measured ones by 13% in the median and were mostly too high, most of all in the magnets Fe and FeSn, at 1.7 and 2.6 times the measured."}, "notes": ["BoltzTraP2 interpolated the bands from 430 irreducible k-points. The sums over the Fermi surface are at 300 K, without spin–orbit coupling. The plasma frequency is Drude's, unscreened. All electrons are taken to have one mean free path λ, which isn't calculated. Correlations that make electrons heavier are left out.", "These are the figures of the magnetic order that is given, and can change much with that order.", "The remaining notes are on the crystal's structure and ground state.", "r²SCAN puts the magnetic metals Cr, Fe and Co too low in energy beside many of their compounds, so one that has been made can seem unstable, most of all where that element is among its competing phases.", "r²SCAN can give a metal moments that are too large, or that the real one lacks, and can choose the wrong order."], "values": {"plasma_frequency_eV": 6.9, "rms_fermi_velocity_1e5_m_per_s": 10.2, "resistivity_times_mean_free_path_1e-16_ohm_m2": 11.2, "lowest_plasma_frequency_eV": 6.49, "highest_plasma_frequency_eV": 7.66, "resistivity_times_mean_free_path_along_best_axis_1e-16_ohm_m2": 9.44, "resistivity_times_mean_free_path_along_worst_axis_1e-16_ohm_m2": 12.3, "spin_polarisation_of_current_percent": 12}, "structure": {"cell": {"a": 8.143, "c": 3.841}, "sites": [["Cr", "2a", 0, 0, 0], ["Zn", "8h", 0.3315, 0.3315, 0], ["Zn", "8i", 0.3354, 0, 0]], "relaxed_in": "r²SCAN", "starting_structure": "a calculated one from the Alexandria database"}, "ground_state": {"method": "r²SCAN", "program": "dft", "energy_above_hull_meV_per_atom": 46, "magnetic_order": "ferromagnetic"}, "notes_on_the_results": {"notes": ["The plasma frequency is 6.49 eV in the ab plane and 7.66 along c, with a root mean square of 6.90.", "The resistivity times λ is 12.3 × 10⁻¹⁶ Ω m² in the ab plane and 9.44 along c, with a harmonic mean of 11.2.", "The mean plasma frequency is 5.17 eV for the majority spin and 4.57 eV for the minority spin, which add in squares. In these sums the two spins have 0.11 and 0.13 states per eV and atom, with root-mean-square velocities of 11.2 and 9.20 × 10⁵ m/s. With one relaxation time, the current's spin polarisation is 12%, in favour of the majority spin."]}, "run_times": {"this_property": ["r²SCAN single point with band energies, 5 runs (9 atoms, 648 k-points, spin-polarised): from 13 s (bands at 78 k-points) to 28 s (bands at 430 k-points) on 16 vCPUs (AMD EPYC), summing to 97 s.", "BoltzTraP2, band interpolation and Boltzmann transport, 3 runs (9 atoms): from 28 s (12 bands, 159 irreducible k-points) to 34 s (11 bands, 78 irreducible k-points) on 4 vCPUs (AMD EPYC), summing to 92 s.", "Together these used 32 vCPU-minutes."]}}